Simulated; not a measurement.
{"formula": "RhGeRuO6", "space_group": "P4_2nm", "property": "plasma frequency and Fermi velocity", "method": {"name": "r²SCAN", "program": "The DFT code and BoltzTraP2 26.3.1", "known_error": "In our tests on 28 metals, its plasma frequencies missed the measured ones by 13% in the median and were mostly too high, most of all in the magnets Fe and FeSn, at 1.7 and 2.6 times the measured."}, "notes": ["BoltzTraP2 interpolated the bands from 288 irreducible k-points. The sums over the Fermi surface are at 300 K, without spin–orbit coupling. The plasma frequency is Drude's, unscreened. All electrons are taken to have one mean free path λ, which isn't calculated. Correlations that make electrons heavier are left out.", "These are the figures of the magnetic order that is given, and can change much with that order.", "The remaining notes are on the crystal's structure and ground state.", "Without a U, r²SCAN can turn an insulating oxide or halide with moments into a metal.", "r²SCAN can give a metal moments that are too large, or that the real one lacks, and can choose the wrong order."], "caution": "Some of these results are doubtful; see the notes after them.", "structure": {"cell": {"a": 4.465, "c": 9.11}, "sites": [["Rh", "2a", 0, 0, 0], ["Ge", "2a", 0, 0, 0.3324], ["Ru", "2a", 0, 0, 0.6634], ["O", "4c", 0.1899, 0.1899, 0.495], ["O", "4c", 0.1938, 0.1938, 0.1719], ["O", "4c", 0.2003, 0.2003, 0.8313]], "relaxed_in": "r²SCAN", "starting_structure": "a calculated one from the Alexandria database"}, "values": {"plasma_frequency_eV": 0.82, "rms_fermi_velocity_1e5_m_per_s": 1.28, "resistivity_times_mean_free_path_1e-16_ohm_m2": 99.4, "lowest_plasma_frequency_eV": 0.69, "highest_plasma_frequency_eV": 0.87, "resistivity_times_mean_free_path_along_best_axis_1e-16_ohm_m2": 91.5, "resistivity_times_mean_free_path_along_worst_axis_1e-16_ohm_m2": 120, "spin_polarisation_of_current_percent": 100}, "ground_state": {"method": "r²SCAN", "program": "dft", "energy_above_hull_meV_per_atom": 47, "magnetic_order": "ferromagnetic"}, "notes_on_the_results": {"notes": ["The plasma frequency is 0.87 eV in the ab plane and 0.69 along c, with a root mean square of 0.82.", "The resistivity times λ is 91.5 × 10⁻¹⁶ Ω m² in the ab plane and 120 along c, with a harmonic mean of 99.4.", "The mean plasma frequency is 0.82 eV for the majority spin and 0.02 eV for the minority spin, which add in squares. In these sums the two spins have 0.16 and 0.00 states per eV and atom. With one relaxation time, the current's spin polarisation is 100%, in favour of the majority spin.", "In this method it has few carriers, whose number rests on a slight overlap of the bands, so these figures are only rough.", "The remaining notes are on the crystal's structure and ground state.", "The ground state leaves out spin–orbit coupling, which is strong on Ru, and can change or remove the moments, and with them the order and any gap."]}, "run_times": {"this_property": ["r²SCAN single point with band energies, 5 runs (18 atoms, 512 k-points, spin-polarised): from 24 s (bands at 56 k-points) to 83 s (bands at 288 k-points) on 16 vCPUs, summing to 5.2 min.", "BoltzTraP2, band interpolation and Boltzmann transport, 3 runs (18 atoms): from 3 s (10 bands, 288 irreducible k-points) to 5 s (10 bands, 126 irreducible k-points) on 4 vCPUs (AMD EPYC), summing to 12 s.", "Together these used 83 vCPU-minutes."]}}